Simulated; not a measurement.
{"property": "capture of carriers at a defect's level", "host": "4H-SiC", "formula": "SiC", "space_group": "P6_3mc", "defect": "Cl on a site of C next to a vacancy of C", "symbol": "Cl_C–v_C", "level": "(0/-1)", "lies_on": "the hexagonal site of C and the hexagonal site of C", "series": ["Capture at the levels of Cl_C–v_C in 4H-SiC", "Capture at the (0/-1) level of Cl_C in 4H-SiC, alone and with a neighbouring defect", "Capture at the (0/-1) level of v_C in 4H-SiC, alone and with a neighbouring defect"], "method": "Every value is calculated by DFT, and not measured, in our plane-wave PAW DFT code. Each is under its method's name: the screened hybrid HSE06; DD-r²SCAN, which is r²SCAN with a share of 1/ε∞ = 0.151 of unscreened exact exchange; the middle-range hybrid HISS; or plain r²SCAN, whose gap is too narrow. The cell has 160 sites, on r²SCAN's lattice, with a shifted 2×2×2 k-mesh and smooth cutoffs centred on 390 eV (HSE06, DD-r²SCAN, HISS and r²SCAN). Each charge's start came from a search of many sites, shapes and spins in r²SCAN and HSE06, on an earlier build. HSE06 relaxed those starts. To find two states that a downhill path joins, one charge's structure is then given the other charge and relaxed. Each method relaxed both states at those spins, and followed each along the line through the minima, with closed shells kept unpolarised. Lower electronic states were searched for at both minima's structures, and not at the other points. The points take a looser SCF tolerance than the default, which moved a test's energy by under 0.2 meV. Where the carrier leaves its orbital on the defect, the difference of the two curves is extended as a straight line. Levels have Kumagai and Oba's correction (Phys. Rev. B 89, 195205), and count from that method's own band edges. The ions beyond the cell are added, as a second vibration that a point charge displaces, to the relaxation energies, Huang–Rhys factors, light, barriers and cross-sections. Cross-sections follow Alkauskas, Yan and Van de Walle (Phys. Rev. B 90, 075202), on each method's anharmonic curves. All take HSE06's electron–phonon coupling with the bands within 26 meV of the edge, uncorrected for the cell's charge, and a point charge's Sommerfeld factor at HSE06's harmonic mean mass. That analysis is by our own code. There is no spin–orbit coupling, dispersion term, vibrational entropy or narrowing of the gap by vibrations.", "lab_check": {"result": "This kind missed most of the marks that were set before it was compared with measurements. Only its levels passed. The figures are HSE06's, mostly for Si, Ge and GaN, and no gate oxide or silicon nitride was checked.", "levels": "Passed in HSE06 and DD-r²SCAN, and missed in the other two. 55 of 57 were found, and missed by 0.13 eV on average (10% of the gap), and by up to 0.67. DD-r²SCAN's missed by 0.13, HISS's by 0.18 and r²SCAN's by 0.28. Differences within a host missed by 0.14 eV, which is 90% of their mean size, though those over 0.2 eV had the right sign in 93% of pairs. The only three in oxides (Ga₂O₃ and ZnO) were all about 0.4 eV too shallow (34 to 71% of their depth). HSE06's gaps of GaN and AlN are 8% too narrow, and the other hybrids' 5 to 16% too wide. Oxides' gaps may be further off.", "relaxation_energies": "Missed. 20 were too large by 0.17 eV on average (53% of the measured mean), as an offset and not a factor, and the other hybrids' were larger still. In GaN about 0.07 eV of that comes from how the measured ones are defined. Changes within a host were good to 28%, and those over 0.1 eV had the right sign in 96% of pairs. Ten phonon energies were 37% too low, largely as they leave out the ions beyond the cell.", "light": "Missed. All 16 energies were too low, by 0.45 eV on average (17%; DD-r²SCAN's missed by 12% and HISS's by 11%) and by up to 1.3 in ZnO, though changes over 0.2 eV within a host all had the right sign. Ten widths in GaN were within 11% on average, but their order was unreliable.", "cross_sections": "Missed badly. 30 of 44 got a value. The 16 that release under three times their relaxation energy were off by a median factor of 10, and by up to 10⁵. The other 14 were off by a median factor of about 6,000, and by up to 10¹⁰ or more, nearly all too low, as were all 7 at attractive centres.", "barriers": "Missed. The cross-sections' own had a value for only 11, which missed by 0.02 eV on average, or as much as their size. Of the 16 classical barriers on the curves, 8 were under 0.1 eV, and the rest were 0.12 to 2.3 eV. So a high barrier or a small cross-section here doesn't show that the real capture is slow."}, "known_error": "A random sample, of 69 levels of 25 defects, was repeated in HSE06 in a cell about twice as large, at one k-point. In gaps over 2 eV the levels moved by 0.3% of the gap on average, the relaxation energies by 1.5% of their mean and the barriers by 5% of theirs. In narrower gaps those were 1.3%, 7% and 27%, the last mostly in a few cases. Cross-sections typically moved under twofold, but at worst by over 10⁵ (in Ge). By the later, fuller set of those repeats, about one in nine distances between the minima, and one in seven Huang–Rhys factors, moved by 10% or more. Searching 26 crossings in all coordinates changed their barriers by about 20% of their mean, and lowered 5 by over 0.1 eV. In a small cell, VASP's HSE06 repeated 172 sums of the two relaxation energies to 0.3% of their mean in the wider gaps, and to 0.5% in the narrower. In one more it ended in another electronic state, and was 55% higher. A barrier that rests on an extended curve is rough. Searching 61 defects again, with three times the random moves, found a lower state at 7 of their 183 stable charges (4%).", "definitions": "Q is the mass-weighted distance along the straight line from the higher charge's minimum (x = 0) to the lower's (x = 1). A charge's relaxation energy is its energy at the other's structure above its own minimum. Its phonon energy is from the cell's curvature along Q about that minimum, and its Huang–Rhys factor counts the phonons in its relaxation. A barrier on the curves is the least classical energy at which the two states meet, with the carrier at its band's edge. Tunnelling or a crossing off the line can make a real activation energy far lower, and a repulsive centre's field adds to it. Marcus's is (released − λ)²/4λ, for the mean relaxation energy λ, where the two are within twofold. A capture is inverted if it releases more than the final charge's relaxation energy. Light's energies are vertical ones, between the level and that band's edge. They're given where they lie in the gap and both charges keep the carrier on the defect, and don't show that it glows. A width is at half height, for a Gaussian. It takes one vibration along the line for all those in the cell, and so is narrower than they would give wherever soft and stiff ones both take part. A cross-section is for direct capture by many phonons alone, into one final structure, and is the coefficient over √(3kT/m), with the density-of-states mass. It leaves out capture through excited or hydrogen-like states, other vibrations, Auger capture and light, so a real one can be far larger. The carrier is taken to be in its band, though many oxides trap holes by themselves. A host's atom between the sites, with an empty site beside it, has sometimes just swung aside by about 1 Å, with its bonds whole. A small v is a vacancy.", "notes_with_values_in_HSE06_unless_they_name_another_method": ["Some of these results are doubtful; see the notes after them."], "band_gap_eV": {"HSE06": 3.14, "DD-r²SCAN": 3.5, "HISS": 3.68, "r²SCAN": 2.61}, "level_above_valence_band_eV": {"HSE06": 2.82, "DD-r²SCAN": 3.01, "HISS": 3.23, "r²SCAN": 2.41}, "distance_between_the_minima_u½Å": {"HSE06": 1.02, "DD-r²SCAN": 1.03, "HISS": 1.05, "r²SCAN": 1.01}, "longest_move_of_an_atom_Å": {"HSE06": 0.14, "DD-r²SCAN": 0.13, "HISS": 0.13, "r²SCAN": 0.14}, "part_of_each_relaxation_energy_from_ions_beyond_the_cell_eV": 0.09, "states": [{"charge": 0, "net_spin_μB": 1, "structure_in_HSE06": "One Cl lies on a 4-fold site of C, with 4 Si at 2.20 to 2.58 Å. Of the host's other atoms, these have drawn together: Si–Si from 3.08 to 2.46 Å, Si–Si from 3.08 to 2.41 Å and Si–Si from 3.08 to 2.26 Å.", "relaxation_energy_eV": {"HSE06": 0.54, "DD-r²SCAN": 0.59, "HISS": 0.64, "r²SCAN": 0.52}, "phonon_energy_meV": {"HSE06": 57, "DD-r²SCAN": 60, "HISS": 62, "r²SCAN": 56}, "Huang_Rhys_factor": {"HSE06": 8.8, "DD-r²SCAN": 9.1, "HISS": 9.6, "r²SCAN": 8.4}}, {"charge": -1, "net_spin_μB": 0, "structure_in_HSE06": "One Cl lies on a 4-fold site of C, with 4 Si at 2.19 to 2.62 Å. Of the host's other atoms, these have drawn together: Si–Si from 3.08 to 2.45 Å, Si–Si from 3.08 to 2.46 Å, Si–Si from 3.08 to 2.41 Å, Si–Si from 3.08 to 2.26 Å and Si–Si from 3.08 to 2.48 Å, and 1 more pairs.", "relaxation_energy_eV": {"HSE06": 0.41, "DD-r²SCAN": 0.46, "HISS": 0.5, "r²SCAN": 0.37}, "phonon_energy_meV": {"HSE06": 59, "DD-r²SCAN": 61, "HISS": 64, "r²SCAN": 56}, "Huang_Rhys_factor": {"HSE06": 6.2, "DD-r²SCAN": 6.8, "HISS": 7.2, "r²SCAN": 5.8}}], "electron_capture": {"reaction": "Cl_C–v_C(0) + e⁻ → Cl_C–v_C(-1)", "centre": "neutral", "energy_released_eV": {"HSE06": 0.32, "DD-r²SCAN": 0.5, "HISS": 0.46, "r²SCAN": 0.19}, "barrier_on_the_curves_eV": {"HSE06": 0.01, "DD-r²SCAN": 0.0, "HISS": 0.0, "r²SCAN": 0.03}, "Marcus's_barrier_eV": {"HSE06": 0.01, "DD-r²SCAN": 0.0, "HISS": 0.01, "r²SCAN": 0.04}, "absorbed_light_that_frees_the_carrier_eV": {"HSE06": 0.86, "DD-r²SCAN": 1.09, "HISS": 1.09, "r²SCAN": 0.71}, "direct_multiphonon_cross_section_at_300_K_cm²": {"HSE06": 1.3e-14, "DD-r²SCAN": 1.7e-14, "HISS": 1.5e-14, "r²SCAN": 6e-15}, "its_range_among_the_hybrids_in_decades": 0.1, "in_HSE06": {"coupling_eV_per_u½Å": 0.087, "coupling_taken_at": "Cl_C–v_C(-1)", "Sommerfeld_factor_at_300_K": 1.0, "coefficient_at_300_K_cm³_per_s": 2.6e-07, "cross_section_cm²": {"150 K": 2e-14, "450 K": 9.7e-15}, "its_activation_energy_near_300_K_eV": -0.02}}, "hole_capture": {"reaction": "Cl_C–v_C(-1) + h⁺ → Cl_C–v_C(0)", "centre": "attractive", "energy_released_eV": {"HSE06": 2.82, "DD-r²SCAN": 3.01, "HISS": 3.23, "r²SCAN": 2.41}, "barrier_rests_on_an_extended_curve_in": "HSE06, DD-r²SCAN, HISS and r²SCAN", "barrier_on_the_curves_eV": {"HSE06": "over 2.5", "DD-r²SCAN": "over 2.5", "HISS": "over 2.5"}, "Marcus's_barrier_eV": {"HSE06": "over 2.5", "DD-r²SCAN": "over 2.5", "HISS": "over 2.5", "r²SCAN": 2.19}, "emitted_light_eV": {"HSE06": 2.28, "DD-r²SCAN": 2.42, "HISS": 2.59, "r²SCAN": 1.9}, "its_width_at_0_K_eV": {"HSE06": 0.48, "DD-r²SCAN": 0.5, "HISS": 0.53, "r²SCAN": 0.47}, "absorbed_light_that_frees_the_carrier_eV": {"DD-r²SCAN": 3.46}, "doubts_on_the_cross_section": "In HSE06 the capture releases over three times its relaxation energy, where one vibration gives far too little, and other routes usually take over. An attractive centre often captures much faster through its hydrogen-like states.", "direct_multiphonon_cross_section_at_300_K_cm²": {"HSE06": "under 1e-24", "DD-r²SCAN": "under 1e-24", "HISS": "under 1e-24", "r²SCAN": 5e-24}, "in_HSE06": {"coupling_eV_per_u½Å": 0.0099, "coupling_taken_at": "Cl_C–v_C(0)", "Sommerfeld_factor_at_300_K": 13.0}}, "agreement_between_methods": {"the_level_lies": {"in the gap's upper half": "HSE06, DD-r²SCAN, HISS and r²SCAN"}, "the_lower_barrier_on_the_curves_is": {"the electron's": "HSE06, DD-r²SCAN, HISS and r²SCAN"}, "the_electron's_capture_is": {"not inverted": "HSE06, HISS and r²SCAN", "inverted": "DD-r²SCAN"}, "the_hole's_capture_is": {"inverted": "HSE06, DD-r²SCAN, HISS and r²SCAN"}, "range_of_λ_among_the_hybrids_as_percent_of_its_mean": 18}, "atoms_in_HSE06": {"orbital_that_takes_the_carrier": "By Löwdin's projections at x = 0.5 and one k-point, which can make like atoms differ, it has 32% on Si3 (mostly p), and 18% on the half of the atoms that is furthest from the defect.", "bonds_and_near_distances_that_change_most_Å_from_0_to_-1": ["Si4–Si3 2.619 → 2.454", "Si5–Si3 2.634 → 2.478", "Si6–Si3 2.645 → 2.496", "Si3–Cl1 2.481 → 2.624", "Si4–C2 1.899 → 1.948", "Si5–C1 1.886 → 1.931"], "columns": "atom | place at x = 0, in Å from the defect's middle | move to x = 1, in Å | moments at x = 0 and 1, in μB", "nearest_atoms": ["Cl1 | 0.00 0.00 0.00 | 0.01 0.00 0.00 | 0.02 0.00", "Si1 | 1.79 -1.04 0.75 | -0.01 0.01 -0.01 | 0.01 0.00", "Si2 | -0.01 0.01 -2.21 | 0.00 0.00 0.02 | 0.00 0.00", "Si3 | -2.02 -1.17 0.84 | -0.11 -0.06 0.05 | 0.26 0.00", "Si4 | -3.09 -1.76 3.16 | 0.00 0.00 -0.07 | 0.07 0.00", "Si5 | -3.12 -3.55 0.66 | 0.00 0.06 0.03 | 0.07 0.00", "Si6 | -4.64 -0.89 0.66 | 0.04 -0.03 0.02 | 0.06 0.00", "C1 | -3.08 -5.33 0.02 | 0.00 0.02 0.01 | 0.01 0.00", "C2 | -3.08 -1.76 5.06 | 0.00 0.00 -0.02 | 0.01 0.00"]}, "curves_in_HSE06": {"columns": "x | Q in u½Å | the cell's energy in eV above its own minimum, of Cl_C–v_C(0) | of Cl_C–v_C(-1). Brackets mark a point that the curve leaves out, as one charge's electrons are changing their state there or before it, and a dash one that wasn't obtained.", "points": ["-3.12 | -3.20 | 2.709 | –", "-2.41 | -2.47 | 1.470 | –", "-1.32 | -1.35 | 0.519 | (1.057)", "-0.57 | -0.59 | 0.120 | 0.658", "0.00 | 0.00 | 0.000 | 0.321", "0.25 | 0.26 | 0.026 | 0.196", "0.50 | 0.51 | 0.108 | 0.094", "0.75 | 0.77 | 0.249 | 0.025", "1.00 | 1.02 | 0.456 | 0.000", "1.60 | 1.64 | 1.237 | 0.178", "2.08 | 2.13 | (2.014) | 0.631", "2.56 | 2.62 | – | 1.424", "3.04 | 3.11 | – | 2.623"]}, "host_crystal": {"primitive_cell_Å": ["3.0779 0.0000 0.0000", "-1.5390 2.6655 0.0000", "0.0000 0.0000 10.0772"], "supercell_matrix": [[0, 4, 0], [2, -1, -1], [-5, -2, 0]], "nearest_image_Å": 12.3, "means_over_directions_in_r²SCAN": {"optical_permittivity": 6.64, "static_permittivity": 10.0, "mean_longitudinal_optical_phonon_meV": 121}, "masses_of_one_band_and_valley_in_HSE06": {"electron": {"density_of_states": 0.35, "harmonic_mean": 0.34}, "hole": {"density_of_states": 1.6, "harmonic_mean": 0.68}}}, "notes_on_the_results": {"notes_with_values_in_HSE06_unless_they_name_another_method": ["When the search's Cl_C–v_C(-1), which is 0.07 eV above the lowest, was given a hole, it relaxed to a state 0.07 eV above the lowest Cl_C–v_C(0), which lies on the hexagonal site of C and the hexagonal site of C."]}, "run_times": ["HSE06 relaxation and search for lower electronic states in our DFT code, 4 runs (159 atoms): 20 to 29 s each on one H200.", "HSE06 in our DFT code: both charges' relaxations, the points of both curves, and the searches for lower electronic states (159 atoms): 170 s on one H200.", "HSE06 relaxation of the perfect supercell, and band edges in the primitive cell, in our DFT code (160 atoms): 12 s on one H200.", "HSE06 electron–phonon couplings with the band edges in our DFT code (159 atoms): 103 s on one H200.", "DD-r²SCAN in our DFT code: both charges' relaxations, the points of both curves, and the searches for lower electronic states (159 atoms): 214 s on one H200.", "DD-r²SCAN relaxation of the perfect supercell, and band edges in the primitive cell, in our DFT code (160 atoms): 15 s on one H100.", "HISS in our DFT code: both charges' relaxations, the points of both curves, and the searches for lower electronic states (159 atoms): 228 s on one H200.", "HISS relaxation of the perfect supercell, and band edges in the primitive cell, in our DFT code (160 atoms): 33 s on one H200.", "r²SCAN in our DFT code: both charges' relaxations, the points of both curves, and the searches for lower electronic states (159 atoms): 394 s on 32 vCPUs (AMD EPYC).", "r²SCAN relaxation of the perfect supercell, and band edges in the primitive cell, in our DFT code (160 atoms): 17 s on 32 vCPUs (AMD EPYC)."]}